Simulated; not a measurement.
{"material": "amorphous Ga₀.₇Al₀.₃O₁.₅ on Ge", "family": "amorphous insulators on silicon, germanium and other cubic channels", "design": {"channel": "Ge", "host": "Ga", "guest": "Al", "share": 0.3, "nitrogen": 0}, "what": "one periodic stack of amorphous Ga₀.₇Al₀.₃O₁.₅ and Ge(001), with two interfaces", "formula": "Al18Ga42Ge88O106", "method": "A stack is periodic, with two abrupt interfaces on Ge(001), and has no native oxide, interlayer, hydrogen or fixed charge. The insulator has just enough extra anions to take the electrons of the faces' cut bonds. The insulator was melted and quenched between the faces by the learned potential PET-MAD, with every mass set to 25 u, under restraints that keep the channel whole, its back bonds free of anions, the anions apart and the film unpolarised. Then r²SCAN relaxed it for up to about eight steps at one k-point, with the channel's inner planes held, and lined up the two sides by the potentials at their atoms. The insulator's edges are medians over 6 cells of the glass alone, which PET-MAD quenched and r²SCAN relaxed. They are from PBE0 with 1/ε∞ of exact exchange, in one snapshot of PET-MAD's zero-point and 300 K vibrations. The channel's edges are HSE06's at r²SCAN's lattice, with the valence edge raised as spin–orbit coupling raises r²SCAN's. The code is our DFT code, but for the channel's lattice and spin–orbit shift and the glass's ε∞, which are VASP's.", "check_against_measurements": {"summary": "This method failed its check, against internal photoemission from one group on 12 channels and photoemission from seven groups on silicon. Between channels, a change in the insulator's conduction edge over the channel's valence edge was 0.68 eV off (root mean square), where 0.5 was allowed and predicting no change gives 0.70. A change of insulator was 0.69 eV off for electrons, against 0.64, and 0.87 for holes, against 0.92. Without silica, both were about twice as far off as predicting no change. Against internal photoemission, the conduction edges of insulators other than silica lay 0.5 eV too low on silicon, on average, and 0.5 eV too high on germanium. Barriers for holes were 0.7 eV too high on average, and Al₂O₃'s and HfO₂'s on silicon 0.9 to 2.3 eV too high. Nine of the alloy channels weren't compared, SiGe among them. The channel's gap, which the barrier for electrons subtracts, is unchecked, as are the density, the permittivity and the bonds.", "properties": {}}, "caveats": ["The potential feels no long-range field, and it sets where the ions near the interface end up, and so the interface's dipole. Melting eight pairs again in r²SCAN moved their mean barriers by up to 0.7 eV, and the standard errors leave that out.", "A stack has a gap if r²SCAN gives it over 0.3 eV at its one k-point. The others are averaged in, and the mean is unsound if they are the majority.", "By our own rule, a cell is partly crystallised if its cations' strongest Bragg peak is over half a perfect crystal's. Glassy ones have 0.15 to 0.4 of it, and some lie between.", "The hybrid's gaps of these glasses can miss those of real films by about 2 eV either way. Silica's is 9.9 eV against a measured 8.9 (Afanas'ev and Stesmans, 2000)."], "this_stack": {"electron_barrier_ev": 1.136, "hole_barrier_ev": 3.624, "r2scan_gap_at_one_k_point_ev": 0.961}, "mean_of_all_stacks": {"electron_barrier_ev": 0.744, "hole_barrier_ev": 4.016, "percent_with_a_gap": 100.0}, "partly_crystallised": false, "strongest_bragg_peak_of_the_cations": 0.186, "mean_atom_of_the_channel_faces": {"bonds_to_insulator_anions": 2.125, "bonds_to_insulator_cations": 0.062, "bonds_along_the_face": 0.0, "share_with_under_four_bonds": 0.0}, "largest_force_left_ev_angstrom": 0.143, "quench_ps": 14.7, "structure_from_learned_potential": {"lattice_angstrom": [[11.361, 0.0, 0.0], [0.0, 11.361, 0.0], [0.0, 0.0, 32.635]], "sites_fractional": [["Ge", 0.9937, 0.9944, 0.4329], ["Ge", 0.28, 0.2792, 0.4337], ["Ge", 0.989, 0.4867, 0.4276], ["Ge", 0.292, 0.7817, 0.434], ["Ge", 0.4984, 0.9951, 0.4308], ["Ge", 0.7769, 0.2781, 0.4382], ["Ge", 0.4876, 0.5018, 0.4285], ["Ge", 0.7831, 0.7799, 0.4372], ["Ge", 0.1325, 0.375, 0.3894], ["Ge", 0.3803, 0.1317, 0.3909], ["Ge", 0.1353, 0.8795, 0.3934], ["Ge", 0.3737, 0.6335, 0.3867], ["Ge", 0.6328, 0.3814, 0.393], ["Ge", 0.8763, 0.1309, 0.3925], ["Ge", 0.6333, 0.8745, 0.3919], ["Ge", 0.8783, 0.634, 0.3909], ["Ge", 0.003, 0.2504, 0.3483], ["Ge", 0.2531, 0.0054, 0.3487], ["Ge", 0.0081, 0.7558, 0.349], ["Ge", 0.2502, 0.5036, 0.3465], ["Ge", 0.507, 0.2553, 0.3489], ["Ge", 0.7526, 0.0043, 0.3489], ["Ge", 0.5075, 0.7534, 0.3472], ["Ge", 0.7536, 0.5063, 0.3485], ["Ge", 0.125, 0.125, 0.3046], ["Ge", 0.375, 0.375, 0.3046], ["Ge", 0.125, 0.625, 0.3046], ["Ge", 0.375, 0.875, 0.3046], ["Ge", 0.625, 0.125, 0.3046], ["Ge", 0.875, 0.375, 0.3046], ["Ge", 0.625, 0.625, 0.3046], ["Ge", 0.875, 0.875, 0.3046], ["Ge", 0.0, 0.0, 0.2611], ["Ge", 0.25, 0.25, 0.2611], ["Ge", 0.0, 0.5, 0.2611], ["Ge", 0.25, 0.75, 0.2611], ["Ge", 0.5, 0.0, 0.2611], ["Ge", 0.75, 0.25, 0.2611], ["Ge", 0.5, 0.5, 0.2611], ["Ge", 0.75, 0.75, 0.2611], ["Ge", 0.125, 0.375, 0.2176], ["Ge", 0.375, 0.125, 0.2176], ["Ge", 0.125, 0.875, 0.2176], ["Ge", 0.375, 0.625, 0.2176], ["Ge", 0.625, 0.375, 0.2176], ["Ge", 0.875, 0.125, 0.2176], ["Ge", 0.625, 0.875, 0.2176], ["Ge", 0.875, 0.625, 0.2176], ["Ge", 0.0, 0.25, 0.1741], ["Ge", 0.25, 0.0, 0.1741], ["Ge", 0.0, 0.75, 0.1741], ["Ge", 0.25, 0.5, 0.1741], ["Ge", 0.5, 0.25, 0.1741], ["Ge", 0.75, 0.0, 0.1741], ["Ge", 0.5, 0.75, 0.1741], ["Ge", 0.75, 0.5, 0.1741], ["Ge", 0.125, 0.125, 0.1305], ["Ge", 0.375, 0.375, 0.1305], ["Ge", 0.125, 0.625, 0.1305], ["Ge", 0.375, 0.875, 0.1305], ["Ge", 0.625, 0.125, 0.1305], ["Ge", 0.875, 0.375, 0.1305], ["Ge", 0.625, 0.625, 0.1305], ["Ge", 0.875, 0.875, 0.1305], ["Ge", 0.0055, 0.9992, 0.088], ["Ge", 0.2598, 0.2426, 0.0841], ["Ge", 0.0087, 0.4937, 0.0844], ["Ge", 0.2598, 0.7455, 0.0852], ["Ge", 0.5074, 0.9978, 0.0825], ["Ge", 0.7455, 0.2547, 0.0874], ["Ge", 0.506, 0.5009, 0.0862], ["Ge", 0.7507, 0.7488, 0.0844], ["Ge", 0.139, 0.3668, 0.0398], ["Ge", 0.3965, 0.1331, 0.0361], ["Ge", 0.1469, 0.8876, 0.0451], ["Ge", 0.3921, 0.625, 0.0398], ["Ge", 0.6314, 0.3819, 0.0405], ["Ge", 0.8788, 0.1318, 0.0499], ["Ge", 0.6314, 0.8699, 0.0355], ["Ge", 0.883, 0.623, 0.0421], ["Ge", 0.9916, 0.2479, 0.0009], ["Ge", 0.2822, 0.9872, 0.9956], ["Ge", 0.0043, 0.7742, 0.0069], ["Ge", 0.2747, 0.4904, 0.9975], ["Ge", 0.4959, 0.2959, 0.9889], ["Ge", 0.7813, 0.0003, 0.0027], ["Ge", 0.5284, 0.7222, 0.9873], ["Ge", 0.7683, 0.4983, 0.9935], ["O", 0.5173, 0.7307, 0.5327], ["O", 0.0622, 0.1159, 0.6916], ["Ga", 0.2007, 0.3531, 0.6387], ["Ga", 0.933, 0.3593, 0.6265], ["O", 0.3232, 0.6668, 0.5691], ["Ga", 0.3631, 0.3345, 0.5144], ["O", 0.7937, 0.8297, 0.7497], ["O", 0.6931, 0.5021, 0.524], ["O", 0.3567, 0.8616, 0.9754], ["Al", 0.7452, 0.8595, 0.8011], ["Ga", 0.635, 0.6391, 0.5082], ["O", 0.8194, 0.6328, 0.7957], ["O", 0.5124, 0.5439, 0.8413], ["Al", 0.7836, 0.0349, 0.5788], ["O", 0.0021, 0.8782, 0.5335], ["Al", 0.1391, 0.8984, 0.7763], ["O", 0.9111, 0.9023, 0.9901], ["O", 0.2883, 0.4851, 0.6273], ["O", 0.3155, 0.8836, 0.5726], ["O", 0.2659, 0.7086, 0.4794], ["O", 0.3656, 0.4942, 0.5224], ["Ga", 0.5457, 0.7136, 0.7519], ["O", 0.5914, 0.3705, 0.5977], ["O", 0.6923, 0.4578, 0.8127], ["Ga", 0.5163, 0.8771, 0.6668], ["O", 0.0311, 0.7008, 0.8717], ["O", 0.8426, 0.0672, 0.6252], ["O", 0.7763, 0.8011, 0.9318], ["O", 0.8823, 0.3882, 0.4488], ["Ga", 0.3733, 0.5358, 0.8132], ["Ga", 0.1719, 0.7357, 0.8455], ["O", 0.7333, 0.7673, 0.6644], ["O", 0.1356, 0.9148, 0.8377], ["O", 0.5027, 0.7318, 0.9332], ["O", 0.8347, 0.3667, 0.5797], ["Ga", 0.5746, 0.0989, 0.7961], ["Al", 0.0229, 0.0262, 0.5271], ["O", 0.0553, 0.5497, 0.4702], ["O", 0.9291, 0.2906, 0.8978], ["O", 0.6512, 0.1182, 0.565], ["Ga", 0.6545, 0.6132, 0.828], ["O", 0.9522, 0.6648, 0.7033], ["O", 0.8514, 0.4602, 0.7433], ["Ga", 0.823, 0.6478, 0.7405], ["O", 0.5484, 0.0369, 0.6651], ["O", 0.9574, 0.5155, 0.8313], ["Ga", 0.7908, 0.362, 0.7049], ["O", 0.8923, 0.7498, 0.6108], ["O", 0.7571, 0.0684, 0.9561], ["Ga", 0.266, 0.722, 0.7418], ["O", 0.7296, 0.1696, 0.884], ["O", 0.4099, 0.373, 0.8056], ["O", 0.7922, 0.0735, 0.7113], ["O", 0.2697, 0.3325, 0.5638], ["O", 0.758, 0.7404, 0.4903], ["Ga", 0.519, 0.2166, 0.5889], ["O", 0.0598, 0.5003, 0.9098], ["O", 0.1757, 0.8558, 0.7221], ["Ga", 0.905, 0.7834, 0.6658], ["Al", 0.9362, 0.418, 0.9284], ["O", 0.3945, 0.8924, 0.4503], ["Ga", 0.9735, 0.9546, 0.8476], ["Al", 0.8987, 0.6691, 0.8432], ["Ga", 0.1021, 0.4765, 0.8535], ["O", 0.9771, 0.5124, 0.6375], ["O", 0.4863, 0.2475, 0.6451], ["Ga", 0.0019, 0.6283, 0.5968], ["O", 0.6532, 0.2721, 0.6999], ["O", 0.0238, 0.7516, 0.9513], ["O", 0.487, 0.2422, 0.5312], ["O", 0.9263, 0.108, 0.8392], ["Al", 0.3432, 0.0749, 0.9134], ["O", 0.1141, 0.6943, 0.6326], ["Ga", 0.6127, 0.1567, 0.5112], ["Al", 0.118, 0.6463, 0.9246], ["O", 0.9574, 0.9263, 0.6835], ["Ga", 0.8634, 0.2666, 0.5351], ["Ga", 0.3818, 0.6543, 0.5121], ["O", 0.2542, 0.202, 0.7524], ["O", 0.3815, 0.1031, 0.6011], ["O", 0.9438, 0.9781, 0.9037], ["Ga", 0.3565, 0.0777, 0.749], ["Ga", 0.7256, 0.6565, 0.9253], ["O", 0.508, 0.5321, 0.6669], ["Ga", 0.8723, 0.1323, 0.9208], ["O", 0.9158, 0.3763, 0.9808], ["O", 0.6636, 0.6257, 0.7255], ["O", 0.2746, 0.1452, 0.8694], ["Al", 0.6367, 0.1145, 0.7033], ["O", 0.57, 0.8348, 0.6142], ["Ga", 0.5797, 0.3755, 0.6567], ["Ga", 0.1594, 0.979, 0.6848], ["O", 0.2845, 0.9616, 0.7823], ["O", 0.8873, 0.889, 0.4496], ["O", 0.3251, 0.028, 0.693], ["Ga", 0.2279, 0.7934, 0.6137], ["Ga", 0.6614, 0.6097, 0.6667], ["O", 0.529, 0.083, 0.7424], ["Al", 0.257, 0.0218, 0.5869], ["Al", 0.5665, 0.3753, 0.8273], ["Al", 0.9064, 0.1051, 0.6714], ["O", 0.8145, 0.5176, 0.9391], ["O", 0.1683, 0.7451, 0.7879], ["O", 0.7463, 0.2463, 0.4929], ["O", 0.9177, 0.6267, 0.5451], ["Al", 0.9111, 0.8617, 0.9363], ["O", 0.2643, 0.2246, 0.6622], ["O", 0.8692, 0.2975, 0.8118], ["O", 0.588, 0.0644, 0.4675], ["O", 0.0034, 0.9694, 0.7733], ["O", 0.3704, 0.7514, 0.641], ["O", 0.6175, 0.7606, 0.8014], ["O", 0.2483, 0.2521, 0.4852], ["Al", 0.724, 0.7747, 0.6085], ["O", 0.7611, 0.8782, 0.5663], ["O", 0.4013, 0.3792, 0.449], ["O", 0.074, 0.2952, 0.6075], ["O", 0.6797, 0.6209, 0.6045], ["O", 0.2373, 0.0575, 0.951], ["O", 0.8895, 0.2703, 0.6711], ["O", 0.6449, 0.2385, 0.8071], ["O", 0.0094, 0.3337, 0.5226], ["O", 0.1134, 0.5345, 0.5639], ["Ga", 0.3589, 0.5966, 0.662], ["O", 0.9973, 0.1544, 0.9593], ["Al", 0.8445, 0.4488, 0.7991], ["O", 0.4802, 0.1192, 0.9264], ["Ga", 0.3708, 0.2487, 0.8411], ["O", 0.3611, 0.9364, 0.8846], ["Ga", 0.1288, 0.2601, 0.5547], ["O", 0.4214, 0.1079, 0.8129], ["O", 0.7577, 0.6403, 0.8701], ["Ga", 0.2729, 0.5088, 0.5708], ["O", 0.2044, 0.5908, 0.9656], ["O", 0.2353, 0.6109, 0.7009], ["Ga", 0.9956, 0.256, 0.8462], ["O", 0.2291, 0.5689, 0.8365], ["O", 0.122, 0.3943, 0.6887], ["O", 0.8901, 0.1052, 0.5434], ["O", 0.607, 0.303, 0.9516], ["O", 0.1787, 0.9502, 0.6288], ["O", 0.8698, 0.8322, 0.833], ["O", 0.6481, 0.6121, 0.9747], ["Ga", 0.7009, 0.4748, 0.5784], ["Ga", 0.1655, 0.2389, 0.7093], ["O", 0.7105, 0.0143, 0.8078], ["O", 0.135, 0.3265, 0.8388], ["O", 0.5111, 0.2931, 0.8701], ["O", 0.1461, 0.0935, 0.5547], ["Al", 0.3922, 0.1273, 0.6562], ["Al", 0.7769, 0.1735, 0.8311], ["Ga", 0.0794, 0.5641, 0.6813], ["Ga", 0.2914, 0.0031, 0.8377], ["Ga", 0.0144, 0.5073, 0.5211], ["Al", 0.5914, 0.2098, 0.9088], ["O", 0.3972, 0.6448, 0.7681], ["O", 0.4741, 0.804, 0.7136], ["O", 0.5234, 0.6076, 0.4664], ["O", 0.7295, 0.459, 0.6627], ["Ga", 0.3635, 0.8091, 0.9214], ["O", 0.2385, 0.7276, 0.8986], ["Ga", 0.8751, 0.7872, 0.5359], ["O", 0.3785, 0.3929, 0.9721], ["Ga", 0.8893, 0.9525, 0.7357], ["Ga", 0.4456, 0.7802, 0.5827], ["O", 0.0461, 0.0662, 0.4758]]}, "structure_after_r2scan": {"lattice_angstrom": [[11.361, 0.0, 0.0], [0.0, 11.361, 0.0], [0.0, 0.0, 32.635]], "sites_fractional": [["Ge", 0.9765, 0.9891, 0.436], ["Ge", 0.2675, 0.2765, 0.4331], ["Ge", 0.9789, 0.4802, 0.431], ["Ge", 0.277, 0.7787, 0.4341], ["Ge", 0.4844, 0.9887, 0.4331], ["Ge", 0.7654, 0.2752, 0.4401], ["Ge", 0.4747, 0.4934, 0.4272], ["Ge", 0.7685, 0.7744, 0.441], ["Ge", 0.1218, 0.3747, 0.39], ["Ge", 0.3732, 0.1289, 0.3921], ["Ge", 0.1226, 0.8804, 0.3951], ["Ge", 0.3651, 0.6328, 0.3867], ["Ge", 0.6257, 0.3771, 0.3937], ["Ge", 0.8678, 0.128, 0.3942], ["Ge", 0.6241, 0.873, 0.394], ["Ge", 0.8704, 0.6302, 0.3943], ["Ge", 0.9971, 0.2461, 0.3483], ["Ge", 0.2477, 0.0013, 0.349], ["Ge", 0.0015, 0.7512, 0.3499], ["Ge", 0.2449, 0.4997, 0.3462], ["Ge", 0.5017, 0.2505, 0.3488], ["Ge", 0.7475, 1.0, 0.3493], ["Ge", 0.5038, 0.7503, 0.3474], ["Ge", 0.7501, 0.5032, 0.3491], ["Ge", 0.125, 0.125, 0.3046], ["Ge", 0.375, 0.375, 0.3046], ["Ge", 0.125, 0.625, 0.3046], ["Ge", 0.375, 0.875, 0.3046], ["Ge", 0.625, 0.125, 0.3046], ["Ge", 0.875, 0.375, 0.3046], ["Ge", 0.625, 0.625, 0.3046], ["Ge", 0.875, 0.875, 0.3046], ["Ge", 0.0, 0.0, 0.2611], ["Ge", 0.25, 0.25, 0.2611], ["Ge", 0.0, 0.5, 0.2611], ["Ge", 0.25, 0.75, 0.2611], ["Ge", 0.5, 0.0, 0.2611], ["Ge", 0.75, 0.25, 0.2611], ["Ge", 0.5, 0.5, 0.2611], ["Ge", 0.75, 0.75, 0.2611], ["Ge", 0.125, 0.375, 0.2176], ["Ge", 0.375, 0.125, 0.2176], ["Ge", 0.125, 0.875, 0.2176], ["Ge", 0.375, 0.625, 0.2176], ["Ge", 0.625, 0.375, 0.2176], ["Ge", 0.875, 0.125, 0.2176], ["Ge", 0.625, 0.875, 0.2176], ["Ge", 0.875, 0.625, 0.2176], ["Ge", 0.0, 0.25, 0.1741], ["Ge", 0.25, 0.0, 0.1741], ["Ge", 0.0, 0.75, 0.1741], ["Ge", 0.25, 0.5, 0.1741], ["Ge", 0.5, 0.25, 0.1741], ["Ge", 0.75, 0.0, 0.1741], ["Ge", 0.5, 0.75, 0.1741], ["Ge", 0.75, 0.5, 0.1741], ["Ge", 0.125, 0.125, 0.1305], ["Ge", 0.375, 0.375, 0.1305], ["Ge", 0.125, 0.625, 0.1305], ["Ge", 0.375, 0.875, 0.1305], ["Ge", 0.625, 0.125, 0.1305], ["Ge", 0.875, 0.375, 0.1305], ["Ge", 0.625, 0.625, 0.1305], ["Ge", 0.875, 0.875, 0.1305], ["Ge", 0.0029, 0.9992, 0.089], ["Ge", 0.2554, 0.2421, 0.0849], ["Ge", 0.0052, 0.4923, 0.0853], ["Ge", 0.2549, 0.7465, 0.0869], ["Ge", 0.5045, 0.9981, 0.084], ["Ge", 0.7439, 0.2541, 0.0887], ["Ge", 0.5024, 0.5024, 0.0872], ["Ge", 0.7473, 0.7488, 0.0853], ["Ge", 0.125, 0.3582, 0.0407], ["Ge", 0.3866, 0.1254, 0.0376], ["Ge", 0.135, 0.8796, 0.046], ["Ge", 0.3765, 0.6199, 0.0423], ["Ge", 0.6224, 0.3765, 0.0429], ["Ge", 0.8704, 0.1251, 0.0511], ["Ge", 0.6199, 0.8653, 0.0373], ["Ge", 0.8745, 0.6181, 0.0437], ["Ge", 0.975, 0.2402, 0.0014], ["Ge", 0.2731, 0.9739, 0.9991], ["Ge", 0.9895, 0.7688, 0.0085], ["Ge", 0.2573, 0.4856, 0.0016], ["Ge", 0.4806, 0.2907, 0.9944], ["Ge", 0.7689, 0.9921, 0.006], ["Ge", 0.504, 0.7226, 0.9917], ["Ge", 0.7482, 0.4998, 0.9981], ["O", 0.4814, 0.7128, 0.5353], ["O", 0.0186, 0.1016, 0.6967], ["Ga", 0.1599, 0.3338, 0.646], ["Ga", 0.8975, 0.3467, 0.6294], ["O", 0.3119, 0.6402, 0.599], ["Ga", 0.3333, 0.3329, 0.5153], ["O", 0.7572, 0.8136, 0.754], ["O", 0.6602, 0.4932, 0.5271], ["O", 0.3455, 0.8453, 0.978], ["Al", 0.7096, 0.843, 0.8052], ["Ga", 0.6149, 0.6345, 0.5111], ["O", 0.7894, 0.6149, 0.7989], ["O", 0.4719, 0.5263, 0.8473], ["Al", 0.7462, 0.0291, 0.5827], ["O", 0.9675, 0.8711, 0.5421], ["Al", 0.1064, 0.8805, 0.7787], ["O", 0.8962, 0.8949, 0.9922], ["O", 0.2492, 0.458, 0.6331], ["O", 0.2758, 0.8587, 0.577], ["O", 0.2481, 0.7024, 0.4798], ["O", 0.3378, 0.4939, 0.5287], ["Ga", 0.5061, 0.6952, 0.7578], ["O", 0.5535, 0.3644, 0.6003], ["O", 0.6546, 0.4442, 0.8181], ["Ga", 0.4248, 0.8788, 0.6781], ["O", 0.0012, 0.6847, 0.8736], ["O", 0.8005, 0.0587, 0.6299], ["O", 0.7551, 0.7862, 0.9383], ["O", 0.8692, 0.3848, 0.4533], ["Ga", 0.3365, 0.5148, 0.8163], ["Ga", 0.1426, 0.7181, 0.847], ["O", 0.7061, 0.7497, 0.6677], ["O", 0.1024, 0.898, 0.8404], ["O", 0.4856, 0.7179, 0.9365], ["O", 0.7974, 0.3545, 0.5837], ["Ga", 0.5399, 0.0815, 0.7993], ["Al", 0.9869, 0.0167, 0.5314], ["O", 0.0481, 0.5341, 0.4747], ["O", 0.8946, 0.2803, 0.9007], ["O", 0.6174, 0.1152, 0.5678], ["Ga", 0.6129, 0.597, 0.8341], ["O", 0.9153, 0.6472, 0.7065], ["O", 0.8083, 0.4459, 0.7469], ["Ga", 0.7848, 0.6349, 0.7437], ["O", 0.5056, 0.0232, 0.6693], ["O", 0.9163, 0.4958, 0.8384], ["Ga", 0.7484, 0.3506, 0.7076], ["O", 0.8577, 0.7344, 0.6107], ["O", 0.7378, 0.0593, 0.96], ["Ga", 0.249, 0.716, 0.7409], ["O", 0.6992, 0.1531, 0.887], ["O", 0.3759, 0.3529, 0.81], ["O", 0.7551, 0.0593, 0.7153], ["O", 0.2392, 0.3241, 0.5639], ["O", 0.7339, 0.7368, 0.4949], ["Ga", 0.4833, 0.2105, 0.5902], ["O", 0.0322, 0.4875, 0.9144], ["O", 0.1377, 0.8454, 0.7249], ["Ga", 0.8756, 0.7629, 0.6665], ["Al", 0.905, 0.408, 0.9313], ["O", 0.3829, 0.883, 0.4526], ["Ga", 0.9398, 0.9405, 0.8476], ["Al", 0.8636, 0.6536, 0.8471], ["Ga", 0.0662, 0.4611, 0.8573], ["O", 0.9492, 0.4973, 0.6406], ["O", 0.4452, 0.2382, 0.6459], ["Ga", 0.9727, 0.6135, 0.5999], ["O", 0.6127, 0.2577, 0.7017], ["O", 0.0043, 0.7422, 0.9535], ["O", 0.4576, 0.2401, 0.5328], ["O", 0.8918, 0.0949, 0.8412], ["Al", 0.317, 0.0554, 0.9159], ["O", 0.0723, 0.6877, 0.6384], ["Ga", 0.5852, 0.1557, 0.5131], ["Al", 0.0945, 0.6322, 0.9273], ["O", 0.923, 0.9075, 0.6863], ["Ga", 0.8334, 0.2602, 0.538], ["Ga", 0.3716, 0.6322, 0.5028], ["O", 0.219, 0.1815, 0.7563], ["O", 0.3429, 0.0874, 0.6031], ["O", 0.9161, 0.966, 0.905], ["Ga", 0.3215, 0.0588, 0.7505], ["Ga", 0.6888, 0.6487, 0.9294], ["O", 0.4688, 0.5255, 0.6692], ["Ga", 0.8469, 0.1206, 0.9223], ["O", 0.8966, 0.3694, 0.9843], ["O", 0.6237, 0.617, 0.729], ["O", 0.2417, 0.1273, 0.8739], ["Al", 0.5986, 0.0998, 0.7056], ["O", 0.5189, 0.8135, 0.6228], ["Ga", 0.5379, 0.3672, 0.6586], ["Ga", 0.1051, 0.9598, 0.6867], ["O", 0.248, 0.9507, 0.7851], ["O", 0.8729, 0.8821, 0.4537], ["O", 0.2963, 0.0043, 0.694], ["Ga", 0.1936, 0.7825, 0.6219], ["Ga", 0.6218, 0.6004, 0.6698], ["O", 0.4928, 0.0694, 0.7459], ["Al", 0.2204, 0.0034, 0.589], ["Al", 0.5308, 0.358, 0.8315], ["Al", 0.8646, 0.0989, 0.6754], ["O", 0.7849, 0.5091, 0.9434], ["O", 0.1506, 0.7313, 0.7897], ["O", 0.7221, 0.2421, 0.4946], ["O", 0.89, 0.61, 0.548], ["Al", 0.889, 0.8497, 0.9381], ["O", 0.2259, 0.2041, 0.6682], ["O", 0.8301, 0.2846, 0.8144], ["O", 0.5653, 0.0487, 0.4739], ["O", 0.9651, 0.945, 0.7778], ["O", 0.3126, 0.7659, 0.661], ["O", 0.5829, 0.7431, 0.8067], ["O", 0.2284, 0.2473, 0.4839], ["Al", 0.6735, 0.7685, 0.6139], ["O", 0.7199, 0.8712, 0.5733], ["O", 0.3827, 0.382, 0.4519], ["O", 0.0397, 0.2792, 0.6119], ["O", 0.6424, 0.6121, 0.6069], ["O", 0.217, 0.04, 0.9556], ["O", 0.8512, 0.2614, 0.6746], ["O", 0.6079, 0.2221, 0.811], ["O", 0.9814, 0.3262, 0.5288], ["O", 0.0923, 0.5351, 0.567], ["Ga", 0.3201, 0.5905, 0.6592], ["O", 0.9764, 0.1456, 0.9601], ["Al", 0.8055, 0.4374, 0.8026], ["O", 0.4554, 0.0945, 0.9289], ["Ga", 0.3397, 0.2287, 0.8454], ["O", 0.3305, 0.9179, 0.8869], ["Ga", 0.0995, 0.2477, 0.5593], ["O", 0.3901, 0.088, 0.8186], ["O", 0.7204, 0.6282, 0.8745], ["Ga", 0.2472, 0.4963, 0.5772], ["O", 0.1826, 0.5833, 0.9695], ["O", 0.2019, 0.596, 0.7034], ["Ga", 0.957, 0.2448, 0.848], ["O", 0.1937, 0.5502, 0.8402], ["O", 0.0818, 0.3761, 0.6954], ["O", 0.8564, 0.0983, 0.5483], ["O", 0.5818, 0.2847, 0.9546], ["O", 0.1386, 0.9405, 0.6315], ["O", 0.8327, 0.8159, 0.8377], ["O", 0.6262, 0.6093, 0.9823], ["Ga", 0.6654, 0.4664, 0.5814], ["Ga", 0.1253, 0.2217, 0.715], ["O", 0.6759, 0.998, 0.8114], ["O", 0.0987, 0.311, 0.8424], ["O", 0.4777, 0.2762, 0.8749], ["O", 0.1123, 0.082, 0.5585], ["Al", 0.3559, 0.1149, 0.6577], ["Al", 0.7413, 0.1578, 0.8336], ["Ga", 0.0468, 0.5502, 0.6864], ["Ga", 0.2566, 0.9863, 0.8406], ["Ga", 0.9932, 0.4984, 0.5242], ["Al", 0.5619, 0.1908, 0.912], ["O", 0.3657, 0.6161, 0.7719], ["O", 0.4144, 0.7996, 0.7292], ["O", 0.5046, 0.5963, 0.4685], ["O", 0.6884, 0.4493, 0.6663], ["Ga", 0.3416, 0.7903, 0.9229], ["O", 0.2135, 0.7109, 0.9006], ["Ga", 0.8454, 0.7751, 0.5477], ["O", 0.364, 0.3879, 0.9783], ["Ga", 0.8524, 0.9348, 0.7382], ["Ga", 0.4138, 0.765, 0.5842], ["O", 0.0176, 0.0576, 0.4812]]}, "definitions": "The barrier for holes is the channel's valence edge less the insulator's, and that for electrons is the insulator's conduction edge less the channel's. By our own rule, the glass's valence edge passes over one filled level for every 20 anions, which in oxides usually puts it 0.2 to 0.7 eV under the highest, and with nitrogen can put it further. Its conduction edge passes over up to as many empty levels that are spread over fewer than ten atoms.", "run_times": ["r²SCAN and HSE06 on the channel's crystal in our DFT code (8 atoms): 44 s on 16 vCPUs (Intel Xeon).", "melt, quench and vibrations of the glass with PET-MAD, 6 runs (125 atoms): 1,262 to 3,240 s each on 4 vCPUs (AMD EPYC, Intel Xeon).", "r²SCAN relaxation of the glass in our DFT code, 6 runs (125 atoms): 113 to 561 s each on 16 vCPUs (AMD EPYC, Intel Xeon).", "levels of the glass in our DFT code, once with HSE06 and twice with dielectric-dependent PBE0, 6 runs (125 atoms): 274 to 1,217 s each on 16 vCPUs (AMD EPYC, Intel Xeon).", "melt and quench of the insulator on the channel with PET-MAD, 10 runs (254 atoms): 747 to 1,841 s each on 16 vCPUs (AMD EPYC, Intel Xeon).", "r²SCAN relaxation of the stack in our DFT code, 10 runs (254 atoms): 224 to 431 s each on 16 vCPUs (AMD EPYC, Intel Xeon)."]}